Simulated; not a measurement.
{"formula": "Na", "space_group": "Im-3m", "property": "relaxed structure and ground state", "method": {"name": "BEEF-vdW", "program": "VASP 6.6.1", "in_general": "The crystal is relaxed with density functional theory in VASP, a plane-wave PAW code, using BEEF-vdW, a nonlocal van der Waals functional that was trained on molecules, solids and surfaces, with spin. DFT starts from a learned potential's guess (PET-MAD or PET-OMat) where that lies near the starting structure, and from the starting structure too where the guess goes far. A few collinear magnetic orders are tried wherever a moment survives, and the relaxation keeps the starting symmetry unless such an order lowers it. All this is at 0 K, for perfectly ordered crystals, without zero-point energy, spin–orbit coupling or a Hubbard U. VASP gives the energies, forces and stresses, and our own optimiser moves the atoms and the cell, with the stress corrected for the finite cutoff."}, "values": {"volume_Å3_per_atom": 36.91, "density_g_per_cm3": 1.03, "formation_energy_eV_per_atom": 0.0, "band_gap_eV": 0.0, "magnetic_order": "none"}, "structure": {"cell": {"a": 4.195}, "sites": [["Na", "2a", 0, 0, 0]], "relaxed_in": "BEEF-vdW", "starting_structure": "a measured one from the Crystallography Open Database", "before_relaxation": {"space_group": "Im-3m", "cell": {"a": 4.235}, "sites": [["Na", "2a", 0, 0, 0]]}}, "measured": ["Measured at 78 K: a = 4.235 Å (Barrett, Acta Crystallographica, 1956; COD 9011002). The relaxed volume is 2.8% smaller."], "notes_on_the_results": {"notes": ["Relaxed Na: space group Im-3m, 1 atom in the primitive cell, 36.91 Å³ per atom, 1.03 g/cm³", "Neighbours: Na has 14 Na (8 at 3.63 and 6 at 4.20 Å).", "Formation energy: 0.000 eV per atom, from bcc Na (space group Im-3m).", "Magnetism: no moments survive from a start with parallel spins. The first, coarse run had moments, which died in the relaxation.", "Band gap (BEEF-vdW): none, so it is a metal. The density of states at the Fermi level, averaged over about 0.1 eV, is 0.46 per eV per atom."]}, "run_times": {"this_calculation": ["VASP, BEEF-vdW single point (1 atom, 5×5×5 k-mesh, spin-polarised, light settings): 7 s on 16 vCPUs (AMD EPYC).", "The learned potential PET-OMat, finite-difference Hessian to precondition DFT's relaxation, 3 runs (1 atom): 9 to 11 s each on 4 vCPUs (Intel Xeon), summing to 29 s.", "VASP, BEEF-vdW relaxation, 3 runs (1 atom, 3 steps): from 25 s (15×15×15 k-mesh) to 40 s (11×11×11 k-mesh, spin-polarised) on 16 vCPUs, summing to 91 s.", "VASP, BEEF-vdW single point with band energies (1 atom, 11×11×11 k-mesh, bands at 132 k-points): 14 s on 16 vCPUs (AMD EPYC).", "Together these used 32 vCPU-minutes."]}}